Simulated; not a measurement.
{"formula": "CrNb4C2S4", "space_group": "P2/m", "property": "band gap", "method": {"name": "HSE06, without phonons or spin–orbit coupling", "program": "dft", "known_error": "In our tests HSE06 left no gap in two magnets that are measured to have one of about 1 eV or more."}, "notes": ["The calculation keeps the crystal's symmetry, so it could miss a gap that needs orbitals or charges to order, or atoms to pair.", "The remaining notes are on the crystal's structure and ground state.", "r²SCAN can give a metal moments that are too large, or that the real one lacks, and can choose the wrong order."], "structure": {"cell": {"a": 5.77, "b": 3.336, "c": 8.788, "beta": 102.08}, "sites": [["Cr", "1a", 0, 0, 0], ["Nb", "2m", 0.1188, 0, 0.371], ["Nb", "2n", 0.3688, 0.5, 0.6311], ["C", "1f", 0, 0.5, 0.5], ["C", "1g", 0.5, 0, 0.5], ["S", "2m", 0.2717, 0, 0.826], ["S", "2n", 0.2305, 0.5, 0.171]], "relaxed_in": "r²SCAN", "starting_structure": "a calculated one from the Materials Project"}, "values": {"band_gap_eV": 0.0}, "ground_state": {"method": "r²SCAN", "program": "dft", "energy_above_hull_meV_per_atom": 15, "band_gap_eV": 0.0, "magnetic_order": "antiferromagnetic"}, "run_times": {"this_property": ["HSE06 single point with band energies (22 atoms, 54 k-points, bands at 13 k-points, spin-polarised): 2.3 min on 16 vCPUs (AMD EPYC).", "HSE06 single point with band energies (22 atoms, 54 k-points, bands at 13 k-points, spin-polarised): 94 s on 32 vCPUs (AMD EPYC).", "PBEsol+U single point, 2 runs (22 atoms, 12 k-points, spin-polarised): 12 to 15 s each on 4 vCPUs (AMD EPYC).", "PBEsol+U search for the lowest filling of the orbitals (22 atoms, 12 k-points, spin-polarised, light settings): 48 s on 4 vCPUs (AMD EPYC).", "Together these used 91 vCPU-minutes."]}}